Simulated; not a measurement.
{"formula": "Bi4V2O11", "space_group": "Cm", "property": "point defect", "of": {"defect": "interstitial Bi"}, "method": {"name": "r²SCAN supercell at one k-point, searched from several starting structures in PBEsol, corrected for its size, and set against HSE06's band edges", "program": "VASP 6.6.1, with our DFT code for the band edges and the permittivity, and pydefect 0.10.1 for the correction", "known_error": "This sort of defect wasn't checked systematically, but donors' levels deeper than 0.1 eV were 0.4 eV from measured ones on average, and anion vacancies' 0.6 eV; formation energies were 0.5 eV off for Schottky and Frenkel pairs, nearly all in halides, and a like calculation of neutral oxygen vacancies was 0.8 eV off."}, "notes": ["Charges from +3 to +1 were calculated, in a supercell of 68 atoms whose images lie 9.9 Å apart. There, at one mean-value k-point, away from Γ, VASP relaxed 13 defect structures with PBEsol, and then, with r²SCAN, the best at each charge that the defect held. A relaxation stops, often at its first step in the second functional, once it is predicted to gain under 4 meV more in the first or 8 meV in the second, and that gain is counted. One that runs out of steps may have up to 50 meV left. The size correction (after Kumagai and Oba) uses a static permittivity of 29 to 44 by axis.", "The band edges are HSE06's, by our DFT code, 3.7 eV apart. Aligned by the mean electrostatic potential, HSE06's valence-band top lies 0.49 eV below r²SCAN's, and its conduction-band bottom 0.40 eV above r²SCAN's, whose gap is 2.80 eV with the supercell's settings. These values leave out spin–orbit coupling, which narrows the ground state's gap by 0.18 eV. Unless it is said below, a deep level stays put while those edges move, so its depth changes by that edge's shift.", "Each charge's spin was chosen at a k-point that splits degenerate levels, and in PBEsol unless another came close there, so a higher one may be the true one. Only its likeliest places were calculated, so a lower one may have been missed. Only the nearest neighbours are listed, so longer bonds may be left out.", "The remaining notes are on the crystal's structure and ground state.", "With spin–orbit coupling a gap in r²SCAN is usually too narrow, so it needn't be nearer the real one than the gap without."], "caution": "Some of these results are doubtful; see the notes after them.", "values": {"stable_charges": null, "transition_levels": null, "formation_energy_with_fermi_level_at_valence_band_top_eV": null, "formation_energy_with_fermi_level_in_mid_gap_eV": null}, "structure": {"cell": {"a": 5.68, "b": 15.153, "c": 5.63, "beta": 92.21}, "sites": [["Bi", "4b", 0, 0.1612, 0], ["Bi", "4b", 0.0706, 0.3238, 0.4774], ["V", "2a", 0.0725, 0, 0.5125], ["V", "2a", 0.502, 0, 0.9422], ["O", "2a", 0.2795, 0, 0.119], ["O", "2a", 0.3731, 0, 0.6435], ["O", "2a", 0.9185, 0, 0.7546], ["O", "4b", 0.132, 0.3988, -0.0022], ["O", "4b", 0.3007, 0.2471, 0.2246], ["O", "4b", 0.3202, 0.2501, 0.7071], ["O", "4b", 0.4914, 0.4023, 0.3817]], "relaxed_in": "r²SCAN", "starting_structure": "a calculated one from the Alexandria database"}, "ground_state": {"method": "r²SCAN", "program": "our DFT code", "energy_above_hull_meV_per_atom": 17, "magnetic_order": "none"}, "notes_on_the_results": {"notes": ["The perfect crystal gains by a distortion that a defect or a carrier set off in another calculation, so it is probably unstable at 0 K, and these numbers are for the undistorted form.", "The defect's levels aren't settled, since at a charge of +3 and +1 the whole cell rearranged. Started from the same rearrangement, the perfect supercell gains nothing that matters in PBEsol, so the rearrangement is the defect's own, and reaches too far for this cell.", "The study goes on without counting those runs of the defect, so none of the numbers below is settled. As the Fermi level rises through the gap, the defect's charge goes from +3 to +2, then +1, then 0. (+3/+2) lies 1.88 eV above the valence-band top and 1.82 eV below the conduction-band bottom. (+2/+1) lies 2.43 eV above the valence-band top and 1.27 eV below the conduction-band bottom. (+1/0) isn't settled: at a charge of 0, a further electron may well be held like the one before it, but this method can't show by how much. It isn't known whether the defect can turn negative.", "At a charge of +3, it has 6 O at 2.30 to 2.64 Å and 1 V at 2.76 Å. At a charge of +2, with one unpaired electron and 81% of the atoms' spin on one V, it has 4 O at 2.16 to 2.44 Å. At a charge of +1, with two unpaired electrons and 81% of the atoms' spin on two V, it has 4 O at 2.10 to 2.50 Å, and one V atom has moved 0.9 Å away from it.", "Formation energy, not settled: 3.43 eV with the Fermi level in mid-gap (−2.12 eV at the valence-band top and 5.86 eV or less at the conduction-band bottom), under the conditions of growth that favour the defect most, with a chemical potential, counted from the element at 0 K, of −0.70 eV for Bi, in equilibrium with solid BiVO₄ from the Materials Project, solid Bi₂₄V₂O₄₁ from the Materials Project and solid Bi₆V₃O₁₆ from the Materials Project. Under the conditions that favour it least, it costs 0.90 eV more. Where the energy is below zero, the defect would form until it had moved the Fermi level. A known phase that wasn't calculated might rule that growth out. These energies put the crystal 7 meV per atom above its competing phases of other formulas, which is within the functional's error, so it is taken as level with them, which narrows the chemical potentials' range or fixes them.", "At a charge of +2 the defect can capture a hole from the valence-band top, which frees 1.88 eV. Its luminescence isn't settled, since its levels aren't, so these numbers are only for information. The atoms then move, by 7.3 amu^½ Å in mass-weighted distance, and give 0.80 eV to phonons, so the emission peaks at 1.08 eV. Of that relaxation, 0.26 eV is the correction for the cell's size, mostly for the ions' polarisation beyond it. The motion and its forces are only those within the cell. By the forces that set off that motion, the phonons' mean energy is 65 meV, and so the Huang–Rhys factor is 12. That makes the band 0.54 eV wide at half its height in the cold, and 0.58 eV at 300 K. The two states' parabolas cross 0.37 eV up, which is the classical barrier to capture without light. Any error in HSE06's gap passes into these energies.", "At a charge of +3 and +1 at least one starting structure didn't settle, or rearranged the whole cell, and is left out. The search stops at a charge of +3, though the defect has more electrons to lose. So a level may be missing, and the formation energy too high where the Fermi level is low.", "These further numbers aren't settled. States at a charge of +3 and +1 aren't counted, since the whole cell rearranged. If they are counted, then by r²SCAN's own states, at +3, +2 and +1, (+3/+1) lies 1.24 eV below the conduction-band bottom. The formation energy in mid-gap is then 2.65 eV, under the conditions of growth that favour the defect most.", "The remaining notes are on the crystal's structure and ground state.", "The crystal's relaxation moved far from the starting structure.", "Such an estimate is often off by about 10 meV per atom. The estimate rests on a structure that a learned potential relaxed, and DFT didn't.", "Another structure of this formula, one from the Materials Project in space group P2_1/c, lies 11 meV per atom below the crystal.", "Without spin–orbit coupling, a wide gap in r²SCAN of an oxide of Bi is typically within about 10% of the measured edge of absorption."]}, "run_times": {"this_property": ["Our DFT code, r²SCAN single point (17 atoms, 36 k-points): 12 s on 4 vCPUs (AMD EPYC).", "Our DFT code, HSE06 single point with band energies (17 atoms, 36 k-points, bands at 4 k-points): 94 s on 16 vCPUs (AMD EPYC).", "Our DFT code, r²SCAN single point with band energies (17 atoms, 90 k-points, bands at 4 k-points): 34 s on 4 vCPUs (AMD EPYC).", "Our DFT code, r²SCAN DFPT Γ-point phonons, permittivity and Born charges with their ground state (17 atoms, 75 k-points, further k-points of its own for the field's response): 86 s on 16 vCPUs (AMD EPYC).", "pydefect, finite-size charge corrections, 22 runs: 1 to 3 s each on 4 vCPUs (AMD EPYC), summing to 46 s.", "Its runs, timed or not, include those on the perfect crystal, and any on an element, but not those behind its hull of competing phases."]}}